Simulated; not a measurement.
{"formula": "NaAsS2", "space_group": "P2_1/c", "property": "relaxed structure and ground state", "method": {"name": "LAK", "program": "VASP 6.6.1", "in_general": "The crystal is relaxed with density functional theory in VASP, a plane-wave PAW code, using LAK, a meta-GGA functional, with spin. DFT starts from a learned potential's guess (PET-MAD or PET-OMat) where that lies near the starting structure, and from the starting structure too where the guess goes far. A few collinear magnetic orders are tried wherever a moment survives, and the relaxation keeps the starting symmetry unless such an order lowers it. All this is at 0 K, for perfectly ordered crystals, without zero-point energy, spin–orbit coupling, a Hubbard U or long-range dispersion forces. VASP gives the energies, forces and stresses, and our own optimiser moves the atoms and the cell, with the stress corrected for the finite cutoff."}, "structure": {"cell": {"a": 5.846, "b": 11.556, "c": 5.653, "beta": 90.1}, "sites": [["Na", "4e", -0.0029, 0.1249, 0.2636], ["As", "4e", 0.4404, 0.1431, 0.7465], ["S", "4e", 0.0683, 0.1253, 0.7639], ["S", "4e", 0.4948, 0.6622, 0.1603]], "relaxed_in": "LAK", "starting_structure": "a measured one from the Crystallography Open Database", "before_relaxation": {"space_group": "P2_1/c", "cell": {"a": 5.859, "b": 11.291, "c": 5.569, "beta": 92.95}, "sites": [["Na", "4e", 0.0095, 0.1246, 0.2687], ["As", "4e", 0.4606, 0.1416, 0.7779], ["S", "4e", 0.0922, 0.1242, 0.7753], ["S", "4e", 0.4768, 0.6607, 0.1303]]}}, "values": {"volume_Å3_per_atom": 23.87, "density_g_per_cm3": 2.82, "formation_energy_eV_per_atom": -0.743, "band_gap_eV": 1.58, "least_direct_gap_eV": 1.58, "magnetic_order": "none"}, "measured": ["Measured at an unlisted temperature: a = 5.859 Å, b = 11.291 Å, c = 5.569 Å and β = 92.95° (Palazzi and Jaulmes, Acta Crystallographica B 33, 908, 1977; COD 2107325). The relaxed volume is 3.8% larger. In the measured cell, the relaxed fractional coordinates put every atom within 0.21 Å of its measured place."], "notes_on_the_results": {"notes": ["Relaxed NaAsS₂: space group P2_1/c, 16 atoms in the primitive cell, 23.87 Å³ per atom, 2.82 g/cm³", "Neighbours: Na has 6 S at 2.86 to 3.03 Å [NaS₆ octahedron, angles 74 to 107°]. As has 3 S (1 at 2.19 and 2 at 2.34 Å) [AsS₃ trigonal pyramid]. S1 has 1 As at 2.19 Å and 4 Na (2 at 2.86 and 2 at 2.92 Å). S2 has 2 As at 2.34 Å (107° apart) and 2 Na at 2.94 and 3.03 Å. The shortest Na–Na distance is 3.93 Å.", "DFT ends in this structure both from the starting structure and from a learned potential's guess.", "Formation energy: −0.743 eV per atom, from bcc Na (space group Im-3m), grey As (space group R-3m) and orthorhombic S₈ (space group Fddd).", "Magnetism: no moments survive from a start with parallel spins.", "Band gap (LAK): 1.58 eV, direct, at the zone-boundary point k = (0.5, 0, 0). Here k is in the reciprocal axes of the conventional cell."]}, "run_times": {"this_calculation": ["VASP, LAK single point, 2 runs (16 atoms, 16 k-points, spin-polarised, light settings): 5.8 to 6.1 min each on 4 vCPUs.", "VASP, LAK single point (16 atoms, 60 k-points): 3.9 min on 16 vCPUs (AMD EPYC).", "The learned potential PET-OMat, finite-difference Hessian to precondition DFT's relaxation, 2 runs (16 atoms): 9 s each on 4 vCPUs (AMD EPYC).", "VASP, LAK relaxation, 2 runs (16 atoms): 6.3 min (8 k-points, 7 steps) and 14 min (16 k-points, 8 steps) on 16 vCPUs.", "VASP, LAK single point with band energies (16 atoms, 24 k-points, bands at 82 k-points): 10 min on 16 vCPUs (AMD EPYC).", "Together these used 10 vCPU-hours."]}}